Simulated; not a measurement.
{"material": "amorphous B₀.₈Mg₀.₂O₁.₄ on GaN", "family": "amorphous insulators on GaN and silicon carbide", "design": {"channel": "GaN", "host": "B", "guest": "Mg", "share": 0.2, "nitrogen": 0}, "what": "one cell of amorphous B₀.₈Mg₀.₂O₁.₄", "formula": "Mg11B44O77", "method": "Quenched from the melt with the learned potential PET-MAD, which also gave the vibrations, and relaxed with its cell in r²SCAN (our DFT code). The gap with vibrations is from one snapshot, so its difference from the gap at rest is noisy. A gap is at Γ. It passes over one filled level for every 20 anions, and up to as many empty ones that are spread over fewer than ten atoms. The optical permittivity is from r²SCAN in VASP.", "check_against_measurements": {"summary": "Barriers for holes were compared with 18 photoemission values from three groups, mostly of simple oxides on GaN. A change of insulator within one group's values was 0.63 eV off, against 1.03 eV for predicting no change, but among the metal oxides alone it was hardly better than predicting no change. Barriers for electrons failed the same check (1.6 eV off, no better than no change), and oxynitrides, the interface's own dipole and the other properties are unchecked.", "properties": {"barrier for holes": {"bar": "missed, with an error in a change of 0.63 eV, where 0.5 was allowed and predicting no change gives 1.03", "least_change_taken_as_resolved": "0.65 eV"}}, "failed": {"barrier for electrons": "an error in a change of 1.63 eV, against a bar of 0.50 and 1.60 for predicting no change"}}, "known_limit": "Against 12 measured cases on GaN and SiC, ten of this method's conduction edges were within about 0.8 eV, as often high as low. MgO's was about 3 eV too low, and that of an oxide of Al and Ti 1.5 eV too high. So a change in the barrier for electrons between insulators was no better than predicting none.", "caveats": ["By our own rule, a cell is partly crystallised if its cations' strongest Bragg peak is over half a perfect crystal's. Glassy ones have 0.15 to 0.4 of it, and some lie between.", "The hybrid's gaps of these glasses can miss those of real films by about 2 eV either way. Silica's is 9.9 eV against a measured 8.9 (Afanas'ev and Stesmans, 2000), and MgO's barriers on GaN are 2.3 eV for holes and 0.1 for electrons, against a measured 1.2 and 2.8 (Supardan and colleagues, 2019)."], "quench_ps": 15.0, "partly_crystallised": false, "density_g_cm3": 1.874, "optical_permittivity_zz": 2.146, "gap_ev": {"r2scan": 5.302, "hse06": 6.343, "dielectric_dependent_pbe0": 9.215, "dielectric_dependent_pbe0_with_vibrations": 8.828}, "cations": {"B": {"anions_around": 3.068, "median_bond_angstrom": 1.373}, "Mg": {"anions_around": 4.818, "median_bond_angstrom": 2.039}}, "largest_force_left_ev_angstrom": 0.047, "structure_from_learned_potential": {"lattice_angstrom": [[12.079, 0.0, 0.0], [0.0, 12.079, 0.0], [0.0, 0.0, 12.079]], "sites_fractional": [["O", 0.0765, 0.8707, 0.5355], ["B", 0.5756, 0.022, 0.2712], ["B", 0.2607, 0.8752, 0.1038], ["Mg", 0.3202, 0.3167, 0.5211], ["O", 0.6855, 0.4363, 0.7118], ["O", 0.2559, 0.5012, 0.3188], ["O", 0.8005, 0.5354, 0.5861], ["O", 0.2097, 0.2278, 0.4227], ["B", 0.5206, 0.0618, 0.6916], ["O", 0.407, 0.4049, 0.4134], ["B", 0.178, 0.7954, 0.9348], ["O", 0.7466, 0.1473, 0.0536], ["O", 0.8202, 0.9415, 0.2092], ["Mg", 0.3939, 0.9948, 0.894], ["O", 0.1448, 0.8822, 0.8778], ["O", 0.9258, 0.5781, 0.3814], ["O", 0.7916, 0.1771, 0.4314], ["Mg", 0.3217, 0.9955, 0.3146], ["B", 0.3591, 0.4604, 0.3276], ["O", 0.7322, 0.5949, 0.3424], ["O", 0.2648, 0.4168, 0.6408], ["O", 0.6107, 0.3971, 0.3364], ["Mg", 0.6696, 0.8311, 0.5397], ["O", 0.7299, 0.0757, 0.8741], ["O", 0.0084, 0.7551, 0.3915], ["B", 0.259, 0.5976, 0.2509], ["O", 0.01, 0.3531, 0.2788], ["O", 0.4354, 0.7478, 0.2228], ["B", 0.2494, 0.5258, 0.6464], ["B", 0.5391, 0.7984, 0.2455], ["B", 0.043, 0.0447, 0.3519], ["B", 0.4172, 0.8149, 0.4773], ["O", 0.7417, 0.7853, 0.3915], ["O", 0.4765, 0.3503, 0.9678], ["B", 0.4664, 0.1779, 0.3608], ["O", 0.6037, 0.0749, 0.1681], ["B", 0.6973, 0.1346, 0.1547], ["B", 0.2921, 0.7178, 0.6155], ["O", 0.2422, 0.744, 0.716], ["B", 0.0489, 0.4104, 0.194], ["O", 0.0042, 0.6585, 0.0322], ["O", 0.8198, 0.0286, 0.7136], ["B", 0.7348, 0.7298, 0.7634], ["B", 0.4991, 0.3736, 0.3228], ["B", 0.6495, 0.461, 0.8143], ["O", 0.3645, 0.4899, 0.8855], ["O", 0.7491, 0.1849, 0.2445], ["Mg", 0.4507, 0.5968, 0.1526], ["O", 0.657, 0.3787, 0.8919], ["B", 0.027, 0.8574, 0.4359], ["O", 0.4418, 0.4595, 0.2464], ["O", 0.9102, 0.6906, 0.5459], ["O", 0.0034, 0.1357, 0.3061], ["B", 0.0478, 0.9534, 0.6106], ["O", 0.4396, 0.1986, 0.4701], ["B", 0.8234, 0.5335, 0.3655], ["Mg", 0.1513, 0.5915, 0.0355], ["B", 0.1757, 0.3638, 0.032], ["B", 0.7016, 0.7041, 0.3281], ["B", 0.3158, 0.2224, 0.9437], ["O", 0.7964, 0.8334, 0.0339], ["B", 0.9512, 0.5807, 0.0973], ["O", 0.5543, 0.9063, 0.252], ["O", 0.9859, 0.9462, 0.3723], ["O", 0.604, 0.5629, 0.8352], ["O", 0.183, 0.6868, 0.8921], ["O", 0.5094, 0.543, 0.0076], ["O", 0.1568, 0.0395, 0.3796], ["O", 0.3032, 0.9648, 0.0473], ["B", 0.6909, 0.1401, 0.9557], ["B", 0.7225, 0.0458, 0.7656], ["O", 0.1487, 0.4412, 0.9585], ["O", 0.302, 0.0619, 0.4926], ["O", 0.4699, 0.0698, 0.3217], ["O", 0.7884, 0.9426, 0.5358], ["B", 0.5785, 0.3106, 0.9373], ["O", 0.2671, 0.1107, 0.1809], ["O", 0.3589, 0.1299, 0.9927], ["O", 0.2636, 0.6929, 0.3089], ["O", 0.4826, 0.2625, 0.2899], ["O", 0.7431, 0.7162, 0.644], ["O", 0.8429, 0.5702, 0.0954], ["O", 0.5708, 0.7188, 0.9517], ["O", 0.595, 0.2009, 0.9457], ["O", 0.2692, 0.0111, 0.797], ["B", 0.3931, 0.1171, 0.5482], ["O", 0.1018, 0.9627, 0.7066], ["B", 0.948, 0.6727, 0.4396], ["O", 0.1345, 0.3488, 0.1384], ["B", 0.1773, 0.9529, 0.7896], ["B", 0.5647, 0.6107, 0.9307], ["O", 0.8071, 0.6834, 0.8286], ["O", 0.6261, 0.031, 0.7076], ["O", 0.2086, 0.7943, 0.045], ["O", 0.315, 0.2413, 0.8289], ["B", 0.3322, 0.7844, 0.2831], ["O", 0.032, 0.5143, 0.1551], ["O", 0.2541, 0.2859, 0.009], ["O", 0.4585, 0.1141, 0.7763], ["O", 0.2898, 0.6079, 0.5803], ["O", 0.1907, 0.5576, 0.7447], ["Mg", 0.8478, 0.6913, 0.9806], ["B", 0.2035, 0.664, 0.783], ["B", 0.8509, 0.9986, 0.608], ["O", 0.4729, 0.0446, 0.5927], ["B", 0.3651, 0.1742, 0.7463], ["O", 0.2748, 0.8709, 0.2143], ["B", 0.8076, 0.8884, 0.121], ["B", 0.7152, 0.4635, 0.6077], ["B", 0.7301, 0.137, 0.3513], ["O", 0.3427, 0.193, 0.6379], ["O", 0.6626, 0.4116, 0.5232], ["O", 0.3623, 0.849, 0.3794], ["B", 0.2188, 0.1182, 0.4403], ["B", 0.5742, 0.8084, 0.8738], ["O", 0.279, 0.5872, 0.1411], ["O", 0.6191, 0.7162, 0.2488], ["B", 0.6885, 0.4091, 0.4127], ["O", 0.8011, 0.4205, 0.3789], ["Mg", 0.1365, 0.2302, 0.2667], ["Mg", 0.8034, 0.935, 0.3698], ["Mg", 0.2445, 0.4119, 0.8197], ["O", 0.6647, 0.0419, 0.3551], ["B", 0.8201, 0.6453, 0.596], ["B", 0.4446, 0.4592, 0.9499], ["O", 0.6474, 0.8004, 0.7858], ["O", 0.5036, 0.8894, 0.8851], ["Mg", 0.8875, 0.2627, 0.3308], ["B", 0.3064, 0.0758, 0.0854], ["O", 0.962, 0.0222, 0.5855], ["O", 0.3439, 0.7985, 0.5644], ["O", 0.5241, 0.8039, 0.4872]]}, "structure_after_r2scan": {"lattice_angstrom": [[12.036, -0.003, -0.099], [-0.003, 12.328, -0.223], [-0.099, -0.223, 11.799]], "sites_fractional": [["O", 0.0727, 0.8747, 0.5302], ["B", 0.5751, 0.0226, 0.2666], ["B", 0.2588, 0.8851, 0.1073], ["Mg", 0.3158, 0.3153, 0.5178], ["O", 0.7185, 0.4351, 0.7288], ["O", 0.2558, 0.514, 0.3196], ["O", 0.8137, 0.5417, 0.5977], ["O", 0.2015, 0.2276, 0.4227], ["B", 0.5236, 0.0537, 0.6817], ["O", 0.3969, 0.4035, 0.4104], ["B", 0.177, 0.7959, 0.9334], ["O", 0.7479, 0.147, 0.0537], ["O", 0.8149, 0.9521, 0.1995], ["Mg", 0.407, 0.9956, 0.9032], ["O", 0.1449, 0.8751, 0.868], ["O", 0.9143, 0.5854, 0.3722], ["O", 0.7879, 0.1831, 0.4405], ["Mg", 0.3277, 0.9922, 0.3314], ["B", 0.3556, 0.4662, 0.3267], ["O", 0.7183, 0.5957, 0.3386], ["O", 0.2592, 0.4099, 0.6408], ["O", 0.6026, 0.3947, 0.3497], ["Mg", 0.6771, 0.8321, 0.5385], ["O", 0.7175, 0.066, 0.873], ["O", 0.9976, 0.7599, 0.3814], ["B", 0.2573, 0.6043, 0.2486], ["O", 0.0006, 0.3491, 0.2741], ["O", 0.4282, 0.7539, 0.22], ["B", 0.2474, 0.5175, 0.647], ["B", 0.5337, 0.8021, 0.2405], ["B", 0.0354, 0.0455, 0.3507], ["B", 0.4234, 0.8066, 0.4803], ["O", 0.7424, 0.7851, 0.3811], ["O", 0.4809, 0.3514, 0.9677], ["B", 0.4634, 0.1834, 0.3489], ["O", 0.6068, 0.0686, 0.1618], ["B", 0.698, 0.1319, 0.1547], ["B", 0.3, 0.7013, 0.6172], ["O", 0.2507, 0.7322, 0.719], ["B", 0.0432, 0.406, 0.1923], ["O", 0.0028, 0.6526, 0.0387], ["O", 0.819, 0.029, 0.7138], ["B", 0.7358, 0.727, 0.7672], ["B", 0.4919, 0.3751, 0.3227], ["B", 0.6657, 0.4592, 0.8261], ["O", 0.3669, 0.4835, 0.8805], ["O", 0.7442, 0.1852, 0.2495], ["Mg", 0.4541, 0.6012, 0.1561], ["O", 0.6667, 0.3817, 0.9063], ["B", 0.0198, 0.8607, 0.4285], ["O", 0.4414, 0.4653, 0.2481], ["O", 0.9105, 0.6969, 0.543], ["O", 0.9962, 0.1345, 0.3053], ["B", 0.0512, 0.9586, 0.6089], ["O", 0.4395, 0.2046, 0.462], ["B", 0.8123, 0.5379, 0.3602], ["Mg", 0.1485, 0.5861, 0.0314], ["B", 0.1763, 0.3622, 0.0314], ["B", 0.6949, 0.7038, 0.3201], ["B", 0.3223, 0.223, 0.9477], ["O", 0.794, 0.8295, 0.0268], ["B", 0.9489, 0.578, 0.1037], ["O", 0.5529, 0.9075, 0.2511], ["O", 0.9791, 0.9477, 0.3656], ["O", 0.6109, 0.5569, 0.8391], ["O", 0.1788, 0.686, 0.8944], ["O", 0.5101, 0.5411, 0.0095], ["O", 0.148, 0.0399, 0.3841], ["O", 0.3019, 0.9727, 0.0536], ["B", 0.6891, 0.1391, 0.954], ["B", 0.7181, 0.0341, 0.7619], ["O", 0.1479, 0.4359, 0.9562], ["O", 0.3034, 0.0694, 0.4848], ["O", 0.4677, 0.0755, 0.3095], ["O", 0.7947, 0.9419, 0.5297], ["B", 0.5849, 0.3144, 0.9416], ["O", 0.2501, 0.1234, 0.1799], ["O", 0.3613, 0.1328, 0.9999], ["O", 0.2562, 0.702, 0.3046], ["O", 0.4761, 0.2664, 0.279], ["O", 0.7452, 0.7201, 0.6444], ["O", 0.8394, 0.5733, 0.1047], ["O", 0.5646, 0.7132, 0.9568], ["O", 0.5995, 0.2062, 0.9418], ["O", 0.2831, 0.9957, 0.8013], ["B", 0.3981, 0.1244, 0.5403], ["O", 0.1125, 0.9715, 0.7033], ["B", 0.9404, 0.6795, 0.4317], ["O", 0.1298, 0.3454, 0.1362], ["B", 0.1863, 0.9476, 0.7881], ["B", 0.565, 0.6065, 0.9333], ["O", 0.8097, 0.6771, 0.8286], ["O", 0.6243, 0.0074, 0.6982], ["O", 0.2071, 0.804, 0.0461], ["O", 0.3245, 0.2357, 0.8303], ["B", 0.3277, 0.7897, 0.2841], ["O", 0.0292, 0.5083, 0.156], ["O", 0.2606, 0.2908, 0.01], ["O", 0.4663, 0.1068, 0.7718], ["O", 0.293, 0.5933, 0.5802], ["O", 0.1885, 0.553, 0.7455], ["Mg", 0.8488, 0.6863, 0.9857], ["B", 0.2044, 0.6581, 0.7846], ["B", 0.8547, 0.0004, 0.6061], ["O", 0.4789, 0.0502, 0.5769], ["B", 0.3772, 0.1734, 0.7453], ["O", 0.2728, 0.8803, 0.2208], ["B", 0.8037, 0.8917, 0.1124], ["B", 0.7327, 0.4684, 0.6219], ["B", 0.7268, 0.1393, 0.3579], ["O", 0.3525, 0.195, 0.636], ["O", 0.6688, 0.4216, 0.5374], ["O", 0.3631, 0.8484, 0.3877], ["B", 0.2126, 0.1212, 0.4379], ["B", 0.5779, 0.8051, 0.8872], ["O", 0.2797, 0.5886, 0.1371], ["O", 0.611, 0.7172, 0.2387], ["B", 0.6852, 0.4141, 0.4226], ["O", 0.7944, 0.4283, 0.3809], ["Mg", 0.13, 0.2246, 0.2584], ["Mg", 0.7989, 0.9337, 0.3611], ["Mg", 0.2429, 0.4053, 0.8173], ["O", 0.6625, 0.0447, 0.3566], ["B", 0.8254, 0.6506, 0.5986], ["B", 0.4468, 0.4568, 0.9489], ["O", 0.649, 0.7943, 0.7964], ["O", 0.5166, 0.8908, 0.9079], ["Mg", 0.8823, 0.2619, 0.3332], ["B", 0.2999, 0.0834, 0.0893], ["O", 0.9651, 0.0282, 0.5884], ["O", 0.3557, 0.7769, 0.5669], ["O", 0.5317, 0.8012, 0.4852]]}, "run_times": ["r²SCAN and HSE06 on the channel's crystal in our DFT code (4 atoms): 11 s on 16 vCPUs (Intel Xeon).", "melt, quench and vibrations of the glass with PET-MAD, 6 runs (132 atoms): 3,527 to 3,620 s each on 4 vCPUs (AMD EPYC).", "r²SCAN relaxation of the glass in our DFT code, 6 runs (132 atoms): 134 to 739 s each on 16 vCPUs (AMD EPYC, Intel Xeon).", "levels of the glass in our DFT code, once with HSE06 and twice with dielectric-dependent PBE0, 6 runs (132 atoms): 233 to 580 s each on 16 vCPUs (AMD EPYC, Intel Xeon).", "melt and quench of the insulator on the channel with PET-MAD, 10 runs (321 atoms): 1,649 to 3,174 s each on 16 vCPUs (AMD EPYC, Intel Xeon).", "r²SCAN relaxation of the stack in our DFT code, 10 runs (411 atoms): 580 to 1,774 s each on 16 vCPUs (Intel Xeon)."]}